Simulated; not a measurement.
{"fragment": "EtCp", "formula": "C7H9", "abbreviations": {"EtCp": "ethylcyclopentadienyl, C7H9"}, "face": "NiSi(010)", "about": "Part of a network of reactions for the thermal atomic layer deposition of NiSi on itself. The slab was cut from the crystal at rev-vdW-DF2's lattice (a = 5.156, b = 3.364, c = 5.600 Å), and is 6.7 Å thick, with its lowest 40% of atoms held and Ni and Si outermost. In rev-vdW-DF2 its surface energy is 16% above that of the lowest face that was tried, (111), at chemical potentials midway between those of the film's equilibria with its two neighbouring solids. In rev-vdW-DF2's tests of this slab with Cl, CO and an adatom, a finer k-mesh than the energies' moved an energy of adsorption by up to 0.01 eV (0.9%), a wider cell (where the site was the same) by 0.05 eV (3.9%), and more held layers by 0.03 eV (2.3%), where the percentages are of those energies' mean size. Large adsorbates in the wide cell also shift the top atoms sideways, by up to 0.5 Å, which those tests don't cover. ", "method": "Plane-wave PAW DFT. rev-vdW-DF2 made the structures and vibrations, from starts that learned potentials proposed, and r²SCAN+rVV10, optB88-vdW and RPBE are single points on those structures. optB88-vdW is close kin to rev-vdW-DF2, so their agreement shows little, and RPBE has no dispersion, so it binds large fragments too weakly. A star marks what is adsorbed. Each fragment is alone in its cell on a clean face, where a film that grows is crowded and rough. Energies are electronic, with no zero-point energy unless they say so. The slab is Ni40Si40, with its lowest 32 atoms held, in a cell of 1.16 nm² by 25 Å, with a dipole correction. Its k-mesh is 2×2 shifted for structures and 3×3 shifted for energies, which are extrapolated from a Gaussian smearing of 0.2 eV. Each energy had a search for lower electronic states. rev-vdW-DF2's also tested for a magnet, and the other methods have spin only where it found one. Free molecules and solids were relaxed in rev-vdW-DF2 too, in cells and meshes of their own, and each method has one cutoff for them and the slab. Atoms count as bonded within 1.22 times the sum of their covalent radii plus 0.1 Å, and hollows of different stacking aren't told apart. Wavenumbers are with the slab held still, so by the reduced mass the stretch of a bond to one of its atoms is too low, by up to about half where that atom is much the lighter.", "search": "The learned potential PET-MAD relaxed 112 starts, which were made by docking it at random sites. It then tried 96 changes to the lowest. Another learned potential relaxed 144 more starts. DFT relaxed 5 of the proposed structures.", "known_errors": ["Against 9 binding energies of H, O and small molecules on Ru, Rh and Ir, derived from measurements, the mean absolute error was 0.33 eV (29% of the mean size) in rev-vdW-DF2, 0.49 (43%) in r²SCAN+rVV10, 0.33 (29%) in optB88-vdW and 0.29 (25%) in RPBE. In rev-vdW-DF2, all of them were too strong. RPBE's error is mostly that of NH₃ and two alkanes, which it binds too weakly or not at all. In rev-vdW-DF2, 7 differences between them of over 0.2 eV (0.61 on average) were 25% off, and 100% had the right sign. So rev-vdW-DF2 missed our pass mark (0.2 eV and 25%, with differences under 50% off and 85% right in sign). Trends between faces are barely tested. No measured case had a halogen, a precursor or a large ligand, or was on Mo or a compound.", "A random 75 early fragments were searched again, about three times as hard and from another seed. In rev-vdW-DF2 that found a state over 0.1 eV lower (3% of a mean formation energy) in 6 of them, by at most 0.8 eV. The larger ones among them had had about 50 to 65 starts on PET-MAD, where later ones have 112."], "formation_energy_eV": {"reaction": "7 CH4(g) → (EtCp)* + 9.5 H2(g)", "rev-vdW-DF2": 5.18, "r²SCAN+rVV10": 5.74, "optB88-vdW": 5.22, "RPBE": 7.49, "range": "2.31 eV, 39% of their mean size (0.56 eV without RPBE)", "signs": "agree"}, "in_rev-vdW-DF2": {"bonded": "C to 1 Si (×3); C to 1 Ni (×2)", "bonds_to_the_slab_Å": {"C8–Si(s)": [1.97], "C9–Ni(s)": [2.12], "C11–Ni(s)": [2.22], "C13–Si(s)": [2.02], "C15–Si(s)": [1.91]}, "own_bonds_Å": {"C1–C5": 1.53, "C5–C8": 1.53, "C8–C9": 1.52, "C9–C11": 1.39, "C11–C13": 1.5, "C8–C15": 1.57, "C13–C15": 1.57}, "bader_charge_e": -1.74, "bader_charges_e": {"C1": 0.02, "C5": 0.06, "C8": -0.52, "C9": -0.14, "C11": -0.1, "C13": -0.51, "C15": -0.62}, "work_function_eV": {"clean": 5.01, "with_it": 4.29}, "d_band_centre_of_the_bonded_atoms_when_clean_eV": -1.77, "largest_move_of_a_slab_atom_Å": 0.47, "poses_and_their_eV_above_it_on_the_structures_mesh": [["C to 1 Si (×3); C to 1 Ni (×2)", 0.0], ["C to 1 Ni (×2); C to 1 Si (×3)", 0.01], ["C to 1 Ni (×2); C to 1 Si (×3)", 0.02], ["C to 1 Ni (×2); C to 1 Si (×2)", 0.33], ["C to 1 Ni (×3); C to 1 Si (×2)", 0.35]], "structure_Å": "C1 0.00 0.00 3.14; H2 -0.53 -0.59 3.90; H3 1.03 0.16 3.50; H4 0.07 -0.61 2.22; C5 -0.72 1.32 2.88; H6 -0.80 1.89 3.82; H7 -1.76 1.11 2.55; C8 -0.07 2.21 1.82; C9 1.35 2.67 2.11; H10 2.09 2.02 2.58; C11 1.49 4.05 1.99; H12 2.36 4.59 2.38; C13 0.19 4.75 1.72; H14 -0.07 5.42 2.56; C15 -0.83 3.56 1.61; H16 -1.58 3.66 2.42; Si(s) 0.43 1.39 0.09; Ni(s) 2.20 2.97 0.19; Si(s) 0.51 5.98 0.15; Si(s) -1.79 3.74 -0.02"}, "run_times": ["a search for a fragment's poses with the learned potential PET-MAD (96 atoms): 971 s on 16 vCPUs (Intel Xeon).", "relaxations with a learned potential, and not DFT (96 atoms): 19 s on one shared H100.", "rev-vdW-DF2 relaxation of a slab, 6 runs (80 to 96 atoms): 40 to 335 s each on 16 vCPUs (AMD EPYC, Intel Xeon).", "rev-vdW-DF2 single point on a slab, with a search for lower electronic states, 3 runs (80 to 96 atoms): 38 to 582 s each on 16 vCPUs (AMD EPYC, Intel Xeon).", "r²SCAN+rVV10 single point on a slab, with a search for lower electronic states, 2 runs (80 to 96 atoms): 319 to 477 s each on 16 vCPUs (Intel Xeon).", "optB88-vdW single point on a slab, with a search for lower electronic states, 2 runs (80 to 96 atoms): 35 to 165 s each on 16 vCPUs (AMD EPYC, Intel Xeon).", "RPBE single point on a slab, with a search for lower electronic states, 2 runs (80 to 96 atoms): 28 to 61 s each on 16 vCPUs (AMD EPYC, Intel Xeon).", "rev-vdW-DF2 force constants of an adsorbate by finite differences in the DFT code, 3 runs (96 atoms): 444 to 964 s each on 16 vCPUs (AMD EPYC, Intel Xeon)."]}